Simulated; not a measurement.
{"formula": "CdSO4·H2O", "space_group": "P2_1/c", "property": "electric field gradients and quadrupole couplings", "method": {"name": "r²SCAN", "program": "dft", "known_error": "In our tests on 74 crystals, 83 quadrupole couplings of various elements lay typically 10% from the measured ones, and within 25% four times in five, though small ones can be far off."}, "notes": ["The gradients are for atoms at rest. Vzz is the tensor's principal value of largest size. A coupling is the size of eQVzz/h, for the isotope's tabulated quadrupole moment Q (Stone, IAEA, INDC(NDS)-0833, 2021). A site's number counts its element's sites in the structure's order.", "Our tests had no ²H. Where water or a CH₃, NH₃ or NH₄ group turns, a measured coupling is an average, and can be far smaller.", "The remaining notes are on the crystal's structure and ground state.", "The gap in r²SCAN is typically 20 to 30% too narrow, by our tests."], "caution": "Some of these results are doubtful; see the notes after them.", "values": {"sites": {"Cd": {"Vzz_1e21_V_per_m2": 5.5, "asymmetry": 0.47}, "H1": {"Vzz_1e21_V_per_m2": 3.11, "asymmetry": 0.1, "isotope": "2H", "quadrupole_coupling_size_MHz": 0.215, "highest_NQR_line_MHz": 0.167}, "H2": {"Vzz_1e21_V_per_m2": 3.0, "asymmetry": 0.09, "isotope": "2H", "quadrupole_coupling_size_MHz": 0.208, "highest_NQR_line_MHz": 0.16}, "S": {"Vzz_1e21_V_per_m2": -1.06, "asymmetry": 0.68, "isotope": "33S", "quadrupole_coupling_size_MHz": 1.77, "highest_NQR_line_MHz": 0.952}, "O1": {"Vzz_1e21_V_per_m2": 13.6, "asymmetry": 0.26, "Vzz_axis": "towards a neighbouring S", "isotope": "17O", "quadrupole_coupling_size_MHz": 8.41, "highest_NQR_line_MHz": 2.49}, "O2": {"Vzz_1e21_V_per_m2": 13.7, "asymmetry": 0.21, "Vzz_axis": "towards a neighbouring S", "isotope": "17O", "quadrupole_coupling_size_MHz": 8.5, "highest_NQR_line_MHz": 2.53}, "O3": {"Vzz_1e21_V_per_m2": -9.79, "asymmetry": 0.94, "Vzz_axis": "at 88° to the line to its nearest atom, an H", "isotope": "17O", "quadrupole_coupling_size_MHz": 6.06, "highest_NQR_line_MHz": 1.62}, "O4": {"Vzz_1e21_V_per_m2": 14.1, "asymmetry": 0.28, "Vzz_axis": "towards a neighbouring S", "isotope": "17O", "quadrupole_coupling_size_MHz": 8.74, "highest_NQR_line_MHz": 2.58}, "O5": {"Vzz_1e21_V_per_m2": 14.0, "asymmetry": 0.12, "Vzz_axis": "towards a neighbouring S", "isotope": "17O", "quadrupole_coupling_size_MHz": 8.67, "highest_NQR_line_MHz": 2.59}}}, "structure": {"cell": {"a": 7.646, "b": 7.438, "c": 8.168, "beta": 122.5}, "sites": [["Cd", "4e", 0.2162, 0.2389, 0.4547], ["H", "4e", 0.2071, 0.5199, 0.6908], ["H", "4e", 0.4267, 0.0696, 0.3003], ["S", "4e", 0.2562, 0.6185, 0.2425], ["O", "4e", 0.1135, 0.7356, 0.6148], ["O", "4e", 0.1328, -0.0001, 0.7885], ["O", "4e", 0.2771, 0.098, 0.235], ["O", "4e", 0.3302, 0.5142, 0.1349], ["O", "4e", 0.4351, 0.6979, 0.4161]], "relaxed_in": "r²SCAN", "starting_structure": "a calculated one from the Materials Project"}, "ground_state": {"method": "r²SCAN", "program": "dft", "energy_above_hull_meV_per_atom": 0, "magnetic_order": "none"}, "notes_on_the_results": {"notes": ["By Löwdin's projections, O2's p orbital along the axis of Vzz holds 1.47 electrons, and the two across it 1.81 each on average; O4's p orbital along the axis of Vzz holds 1.46 electrons, and the two across it 1.80 each on average; O5's p orbital along the axis of Vzz holds 1.47 electrons, and the two across it 1.80 each on average. These counts move charge from anions to cations, so they compare only between sites with like neighbours, and to about 0.03 electron. In our tests such counts followed large changes of a gradient, but not always those of about 10%.", "Where the asymmetry is near 1, Vzz's sign and axis say little."]}, "run_times": {"this_property": ["r²SCAN single point with electric field gradients (36 atoms, 5×5×5 k-mesh): 12 s on 16 vCPUs (AMD EPYC).", "r²SCAN single point (36 atoms, 5×5×5 k-mesh): 24 s on 16 vCPUs (AMD EPYC).", "Together these used 9.6 vCPU-minutes."]}}